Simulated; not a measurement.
{"formula": "Zr3Al", "space_group": "Pm-3m", "property": "relaxed structure and formation energy", "method": {"name": "r²SCAN", "program": "dft", "known_error": "On alloys and other crystals with few anions or none in our tests, it missed measured formation enthalpies by 0.05 eV per atom and volumes by 1.5% on average."}, "notes": ["A learned potential took the relaxation's first steps, and DFT finished it. No distortion of lower symmetry was looked for, except any that an order of spins or orbitals brings, so the crystal may be unstable against one.", "The hull is built from a list of measured and predicted phases of these elements, in the same method. Most of those were relaxed by a learned potential and then loosely by DFT, which in a few left the potential's cell as it was.", "In our tests the cohesive energies of 22 transition metals missed by 0.4 eV per atom on average, and a compound carries its elements' errors in proportion.", "The states at the Fermi level are averaged over about 0.1 eV.", "The formation energy is relative to ω-Zr (lower in r²SCAN than its usual form) and fcc Al."], "caution": "Some of these results are doubtful; see the notes after them.", "values": {"formation_energy_eV_per_atom": -0.309, "energy_above_hull_meV_per_atom": 0, "cohesive_energy_eV_per_atom": 5.47, "band_gap_eV": 0.0, "states_at_fermi_level_per_eV_per_atom": 0.68, "unenhanced_sommerfeld_coefficient_mJ_per_K2_per_mol_of_atoms": 1.61, "density_g_per_cm3": 5.95, "volume_Å3_per_atom": 20.96, "magnetic_order": "none", "dimensions_of_bonding": 3, "is_polar": false, "nearest_neighbours_Å": {"Zr–Al": 3.09, "Zr–Zr": 3.09}, "neighbours": {"Zr": "8 Zr at 3.09 Å and 4 Al at 3.09 Å [cuboctahedron]", "Al": "12 Zr at 3.09 Å [cuboctahedron]"}, "lowest_mixture_of_other_formulas": [{"formula": "Zr4Al3", "space_group": "P6/mmm", "share_of_atoms": 0.583, "formation_energy_eV_per_atom": -0.512, "structure_is_from": "the Materials Project"}, {"formula": "Zr", "share_of_atoms": 0.417}], "energy_above_that_mixture_meV_per_atom": -11}, "measured": ["Measured: band gap 0 eV (a metal, no gap).", "Measured: density 5.971 g/cm³ (X-ray density).", "Measured: volume 21.18 Å³/atom (diffraction)."], "structure": {"cell": {"a": 4.377}, "sites": [["Zr", "3c", 0, 0.5, 0.5], ["Al", "1a", 0, 0, 0]], "relaxed_in": "r²SCAN", "before_relaxation": {"source": "a calculated one from the Materials Project", "space_group": "Pm-3m", "cell": {"a": 4.377}, "sites": [["Zr", "3c", 0, 0.5, 0.5], ["Al", "1a", 0, 0, 0]]}}, "notes_on_the_results": {"notes": ["Learned potentials relaxed some other structures of this formula and put them higher, and DFT didn't calculate them, so one may still be lower. The nearest is in space group P6_3/mmc, and is estimated to lie about 25 meV per atom higher.", "The relaxed crystal is itself among the listed phases, one from the Materials Project, and the Materials Project or the COD lists a sample in its space group.", "No lower state came from starting with parallel or opposed spins."]}, "run_times": {"relaxation_and_ground_state": ["r²SCAN single point, 10 runs: from 3 s (4 atoms, 500 k-points, light settings) to 44 s (8 atoms, 216 k-points, spin-polarised, light settings) on 4 vCPUs (AMD EPYC), summing to 2.5 min.", "r²SCAN relaxation, 2 runs (4 atoms): 13 s (500 k-points, 5 steps) and 19 s (2,916 k-points, 4 steps) on 4 vCPUs (AMD EPYC).", "r²SCAN single point with band energies (4 atoms, 9×9×9 k-mesh, bands at 118 k-points): 3 s on 4 vCPUs (AMD EPYC).", "Together these used 12 vCPU-minutes."]}}